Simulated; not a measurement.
{"formula": "ThAuSi", "space_group": "P-6m2", "property": "surface energy and work function", "of": {"face": "(1 0 -1 0)", "terminations": ["half a plane of Au, with Si at 1.24 Å beneath it as cut", "half a plane of Au, with Th at 1.24 Å beneath it as cut"]}, "method": {"name": "r²SCAN on a slab", "program": "dft", "known_error": "In our r²SCAN tests, work functions were 0.2 eV too low on average and up to 0.7 (37 faces of 16 crystals), and five elements' mean surface energies within 21% of measurement; compounds' are untested."}, "notes": ["The surface stress is rough: in our test on one face of a metal, it went from 0.8 to 1.9 N/m with the mesh and the thickness.", "The cut leaves half of one plane on each side, and a face that ends in a whole plane can have very different values.", "The cut breaks 16.7 Th–Au (3.25 Å), 11.1 Th–Si (3.25 Å) and 8.3 Au–Si (2.47 Å) bonds per nm², for the two new faces together.", "The slab's two sides differ, so its energy and stress are their means, and any pair of numbers is in the order of the terminations.", "The slab is bare and stoichiometric. A learned potential (PET-OMat) chose its cut and starting positions, from which r²SCAN relaxed it, with its middle held. A reconstruction may have been missed, and no other thickness was tried.", "The values leave out spin–orbit coupling."], "structure": {"cell": {"a": 4.285, "c": 4.202}, "sites": [["Th", "1a", 0, 0, 0], ["Au", "1d", "1/3", "2/3", 0.5], ["Si", "1f", "2/3", "1/3", 0.5]], "relaxed_in": "r²SCAN", "starting_structure": "a measured one from the Crystallography Open Database", "slab": {"atoms": 24, "thickness_A": 14.8, "surface_cell": {"a": 4.2, "b": 8.57, "gamma": 90.0}}}, "values": {"mean_surface_energy_J_per_m2": 1.61, "work_function_eV": [4.41, 4.09], "mean_tensile_surface_stress_averaged_over_directions_N_per_m": 1.9, "outer_atoms_move_out_from_slab_middle_A": [{"Au": -0.36}, {"Au": 0.01}]}, "ground_state": {"method": "r²SCAN", "program": "dft", "energy_above_hull_meV_per_atom": 0, "magnetic_order": "none"}, "notes_on_the_results": {"notes": ["Another cut of this face gives 1.65 J/m², as the mean of its two sides."]}, "run_times": {"this_property": ["The learned potential PET-OMat, first guess at the structure, which DFT may not use (3 atoms): 13 s on 4 vCPUs (AMD EPYC).", "The learned potential PET-OMat, screening and relaxations of candidate slabs, 3 runs (at most 112 atoms): from 15 s (1 face) to 71 s (12 faces) on 16 vCPUs (Intel Xeon), summing to 1.8 min.", "r²SCAN relaxation in a fixed cell (18 atoms, 81 k-points, cell with vacuum, 5 steps): 2.7 min on 4 vCPUs (Intel Xeon 6975P-C).", "r²SCAN relaxation in a fixed cell, 4 runs (cell with vacuum): from 30 s (12 atoms, 81 k-points, 7 steps) to 99 s (24 atoms, 45 k-points, 10 steps) on 16 vCPUs (Intel Xeon), summing to 4.5 min.", "r²SCAN single point, 4 runs: from 12 s (3 atoms, 2,704 k-points) to 3.2 min (18 atoms, 169 k-points, cell with vacuum) on 4 vCPUs (Intel Xeon), summing to 6.9 min.", "r²SCAN single point, 5 runs: from 20 s (6 atoms, 1,664 k-points) to 88 s (24 atoms, 91 k-points, cell with vacuum) on 16 vCPUs (Intel Xeon), summing to 4.5 min.", "Together these used 3.5 vCPU-hours.", "These runs were for 5 cuts of its faces together."]}}